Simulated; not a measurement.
{"defect": "a dangling bond on Si, backed by two Si and one O", "passivant": "Cl", "place": "0.8 Å into the Si₀.₇₅Ge₀.₂₅ from interface 2, strained Si₀.₇₅Ge₀.₂₅(001) under SiO₂", "stack": "SiO₂ on strained Si₀.₇₅Ge₀.₂₅(001)", "series": ["one dangling bond's passivants (at H111, a dangling bond on Si, backed by two Si and one O) in a stack of SiO₂ on strained Si₀.₇₅Ge₀.₂₅(001), by the passivant", "Cl on the dangling bonds in a stack of SiO₂ on strained Si₀.₇₅Ge₀.₂₅(001)", "Cl, at the dangling bond that H111 leaves in a stack of SiO₂ on Si(001) (model 3), and in stacks of the same bonding, by the channel's share of Ge"], "model": "The clean cell has 208 atoms and is 10.9 × 10.9 Å in the plane. It repeats 18 Å of Si₀.₇₅Ge₀.₂₅ and 12 Å of amorphous SiO₂, with no vacuum. In the plane the Si₀.₇₅Ge₀.₂₅ has r²SCAN's lattice constant of Si (a = 5.444 Å). The alloy is ordered, but its atoms that bond to the film's anions are all Si, and so are those that bear H. Its band edges are those of a 16-atom cell of another order, which in r²SCAN lay within 0.06 eV (about 10% of the gap) of the mean of six random 64-atom ones. The film is one small, fully bonded network of about 2.2 g/cm³, which stands in for the glass. The channel's atoms with one, two and three bonds to O number 2, 5 and 2 at interface 1, and 2, 5 and 0 at interface 2. The cell has the bonds of a model of SiO₂ on Si(001). That is one of 48 networks that were annealed by switching bonds under a model of springs, with six H atoms on chosen sorts of site. The learned potential PET-MAD relaxed the lowest, and r²SCAN chose among eight for a low energy, a clean gap, a small field in the channel and a usual density. The cell was aged until 47 anneals and pushes with PET-MAD proposed nothing that r²SCAN put 0.01 eV lower. r²SCAN then relaxed its atoms and its period. A real interface has many local structures, and this is only one. The disorder of so small a cell leaves a built-in field of about 0.5 V/nm in the film, in HSE06, which shifts its levels with depth. The alloy's order has two planes of pure Si and two of half Ge in turn, which a trend with depth will follow. The three planes beside interface 2 have no Ge.", "method": "Plane-wave PAW DFT in our DFT code, with waves that fade out about a cutoff of 510 eV and end at 561, the one k-point (¼, ¼, ¼) and 0.01 eV of Gaussian smearing. The meta-GGA r²SCAN and the screened hybrid HSE06 each relaxed all the atoms, at a fixed lattice. The learned potential PET-MAD, which knows no charge, relaxed 11 starts of the bare defect and 40 with the passivant, and proposed their forms. Rough neutral single points, and then the relaxed states' orbitals, suggested which charges could be stable with the Fermi level between about -1.6 and 2.5 eV on HSE06's scale below. No charge past ±4 was tried, nor past ±2 in a cell that differs from the clean one only by an O atom or an added H. r²SCAN relaxed the likeliest forms, and any that were built by rule, with the charge +1, 0 or −1 when bare and 0 with the passivant. In each charge that the passivated one held, it also relaxed any new form among the lowest two that another learned potential found from those forms and 32 or more distortions. For the passivated defect that search had two rounds, whose starts and forms are counted together, repeats included. The second had more and other distortions, and handed up to twice as many forms to r²SCAN. HSE06 relaxed the lowest of them, and further starts. Each charge's lowest state was then solved again with a free spin and a search for lower electronic states. A charge counts only if it stays at the defect, and its periodic images are removed by this study's own solution of Komsa and Pasquarello's model for layered dielectrics. The single points are only of the charges that HSE06 holds. So small a cell can't show a shallow level. A layer's band edges are calculated apart, in the same functional on a k-mesh, and lined up by the potential at its inner atoms. They are the bulk material's, and lack a thin layer's confinement, though a monolayer's are those of the lone sheet. A crystal's have r²SCAN's shift from spin–orbit coupling, which nothing else has, and a glass's lie in the tails of its bands. No energy has vibrations or temperature.", "known_errors": "Against 10 measured activation energies of H₂'s reaction with dangling bonds and of the H's loss, with zero-point terms, HSE06 was 0.35 eV off on average (16% of their size). That missed our marks, but beat predicting no change between like cases. The others' mean misses were: HISS 0.36 eV (17%), r²SCAN 0.39 eV (18%). At the Si and Ge of a channel, its barriers counted from H₂ in the gas were on average 0.33 eV too low (21%), and its energies to free an H atom 0.48 eV too high (18%). Some of the measured barriers count from H₂ dissolved in the oxide, which could move that first error by 0.1 eV (6%) either way. Those are all in Si, SiGe, SiC or SiO₂, and no other material's, passivant's or step's energy was checked. r²SCAN's anharmonic X–H stretches were on average 2.6% from 12 measured ones, some of them on free surfaces. That failed our check, as it did no better between like cases than predicting no change. Against 10 measured levels of dangling bonds at Si and SiC under SiO₂, HSE06 was 0.58 eV off on average (28% of the gap). That failed our check, as it did no better between like cases than predicting no change. On Si its +1/0 levels were on average 0.31 eV too low (28%), and its 0/−1 levels 0.13 eV too high (12%). On SiC those of a C adatom over a second-layer C, which may not be the measured centre, were 2.01 eV too high (62%). Against 46 measured levels of main-group defects in bulk crystals, placed in the middle of such stacks' channels, HSE06 gave a value for 43, and was 0.13 eV off on average (7% of the gap). That missed our marks, but beat predicting no change between like cases. Against 24 measured levels of transition metals placed likewise, HSE06 was 0.18 eV off on average (13% of the gap). That passed our check. Against 9 measured levels in insulators, which are less surely assigned, HSE06 gave a value for 7, and was 0.54 eV off on average (8% of the insulator's calculated gap), mostly too low. That missed our marks, but beat predicting no change between like cases. Against 36 measured valence offsets at insulators, HSE06 was 0.73 eV off on average (36% of their size), mostly too low. That missed our marks, but beat predicting no change between like cases. HSE06's isotropic hyperfine couplings were a median of 22% from 9 measured ones. That missed our marks, but beat predicting no change between like cases. A 4×4 k-mesh moved r²SCAN's formation energies of seven defects by up to 0.03 eV (about 1%) in a stack on Si that is 12 Å wide, and a Si vacancy's by 0.18 eV (about 5%) in one of 11 Å. The search for forms had one round unless the method says two, and it can miss a lower one, above all in a glass. After one round, a harder search put some charge over 0.1 eV lower in r²SCAN in 18 of 70 random defects, by 0.55 eV on average (19% of those formation energies) and up to 1.3. After two, a third round did so in 8 of 50 others, by 0.47 eV on average (23% of those formation energies) and up to 1.0. A state with fewer than two unpaired electrons had our DFT code's light search for lower electronic states, and its standard one lowered none of 180 such states. In 139 defects, VASP's r²SCAN levels on the same structures differed by 0.02 eV on average (0.8% of the first layer's HSE06 gap). In 73 cases drawn at random, a wider search from another seed found a passivated form over 0.1 eV lower in r²SCAN for 21, by up to 3.44 eV (74% of its binding energy). In 69 cases, VASP's r²SCAN binding energy on the same structures differed by 0.03 eV on average (0.5%).", "notes": ["The stack was built round an H atom at this site, so a larger passivant may have less room than one that was there as the insulator grew.", "In each charge the search preferred forms in which the passivant stays as a cap on that atom. One with other bonds can be lower.", "Bare: At a level outside the gap of Si₀.₇₅Ge₀.₂₅, one of the two charges would in time give its carrier to those bands. It stays at the defect here, since this thin cell's gap is wider or its own atoms hold it.", "With the passivant: No other charge was run, as no form had an orbital at the defect that could take one in that range. This cell can't show a shallow level."], "conventions": "Edges, levels and orbitals count from each functional's own valence edge of Si₀.₇₅Ge₀.₂₅, where that layer comes nearest to the bare defect. A built-in field makes that edge vary with depth, which moves any energy that changes the charge. A binding energy is what it takes to remove the passivant, and a reaction energy is negative where passivation gives energy off. An energy at an edge or at mid-gap has the Fermi level there in Si₀.₇₅Ge₀.₂₅, and each defect in its lowest held charge. Atoms keep their numbers in the clean stack, added ones follow those, and z runs across the layers. Each near atom is at its periodic image nearest the defect, so a bond may cross the cell's edge. An IAO charge is an atom's charge in our DFT code's intrinsic atomic orbitals.", "band_edges_eV": {"HSE06": {"Si₀.₇₅Ge₀.₂₅": {"valence": 0.0, "conduction": 0.91}, "amorphous SiO₂": {"valence": -4.39, "conduction": 3.08}}, "HISS": {"Si₀.₇₅Ge₀.₂₅": {"valence": 0.0, "conduction": 1.17}, "amorphous SiO₂": {"valence": -4.91, "conduction": 3.64}}, "TASK": {"Si₀.₇₅Ge₀.₂₅": {"valence": 0.0, "conduction": 0.84}, "amorphous SiO₂": {"valence": -4.13, "conduction": 4.37}}, "r²SCAN": {"Si₀.₇₅Ge₀.₂₅": {"valence": 0.0, "conduction": 0.57}, "amorphous SiO₂": {"valence": -3.77, "conduction": 2.59}}, "G₀W₀ from HSE06, in the bulk crystal, on HSE06's scale, with no like correction to the defect's levels": {"known_error": "G₀W₀'s edges aren't shown to be better than the hybrids'. It has no vertex terms or vibrations, its gap of Si is 1.41 eV, or 26% over the 1.12 measured at room temperature, and a start from r²SCAN made seven crystals' gaps 6 to 15% narrower.", "Si₀.₇₅Ge₀.₂₅": {"valence": -0.55, "conduction": 0.63}}}, "binding_energy_eV": {"against a free Cl atom": {"with both in charge 0": {"HSE06": 2.68, "HISS": 2.7, "r²SCAN": 2.88}, "at the valence edge": {"HSE06": 2.37, "HISS": 2.28, "r²SCAN": 2.81}, "at mid-gap": {"HSE06": 2.68, "HISS": 2.7, "r²SCAN": 2.88}, "at the conduction edge": {"HSE06": 2.68, "HISS": 2.7, "r²SCAN": 2.88}}}, "reaction_energy_at_mid-gap_eV": {"exchanging atoms with Cl₂ molecules": {"HSE06": -1.38, "HISS": -1.5, "r²SCAN": -1.58}, "from HCl, giving off 1/2 H₂": {"HSE06": -0.4, "HISS": -0.48, "r²SCAN": -0.61}}, "effect on the gap of Si₀.₇₅Ge₀.₂₅": {"bare, it has a deep level in the gap; with the passivant, it is neutral across the gap": ["HSE06", "HISS", "r²SCAN"]}, "lowest_held_charges_as_the_Fermi_level_rises_through_that_gap": {"bare": {"HSE06": ["+1", "0"], "HISS": ["+1", "0"], "TASK": ["+1", "0"], "r²SCAN": ["+1", "0"]}, "passivated": {"HSE06": ["0"], "HISS": ["0"], "r²SCAN": ["0"]}}, "charge_transition_levels_eV": {"bare": {"+1/0": {"HSE06": 0.31, "HISS": 0.42, "TASK": 0.11, "r²SCAN": 0.06}, "0/−1": {"HSE06": 1.05, "HISS": 1.46, "TASK": 1.04, "r²SCAN": 0.9}}, "passivated": "No deep level was found."}, "agreement_of_the_functionals": {"spread_of_the_binding_energy_at_mid-gap": "0.20 eV, or 7% of HSE06's binding energy", "all_give_the_reaction_with_the_elements_one_sign": true, "all_give_one_effect_on_the_gap": true}, "bare_at_mid-gap_in_HSE06": [{"charge": "0", "net_spin_moment_mu_B": 1, "atoms": [{"atom": "Si1", "bonds_angstrom": {"O154": 1.634, "Si10": 2.321, "Si9": 2.327}, "bond_angles_degrees": [109.9, 110.3, 117.2], "iao_charge": 0.55, "iao_charge_in_the_clean_stack": 0.69}], "largest_move_of_a_host_atom_angstrom": {"within 5 Å": 0.39, "beyond": 0.07}, "hirshfeld_spins": {"Si1": 0.53}, "hyperfine_couplings_MHz": [{"atom": "Si1", "isotope": "Si-29", "isotropic": -474.5, "principal_values": [-604.9, -411.6, -407.0]}, {"atom": "Si22", "isotope": "Si-29", "isotropic": -43.3, "principal_values": [-53.4, -39.0, -37.5]}, {"atom": "O187", "isotope": "O-17", "isotropic": -42.9, "principal_values": [-51.1, -38.8, -38.7]}, {"atom": "Si9", "isotope": "Si-29", "isotropic": -32.5, "principal_values": [-42.6, -29.0, -25.9]}], "localised_orbitals": [{"eV": -0.06, "spin": "up", "filling": 1.0, "share_on_the_near_atoms": 0.81, "largest_shares": {"Si1": 0.41, "Si9": 0.08, "Si10": 0.07, "O154": 0.06}}], "included_correction_for_periodic_images_eV": 0.0}], "passivated_in_HSE06": [{"charge": "0", "net_spin_moment_mu_B": 0, "atoms": [{"atom": "Cl209", "bonds_angstrom": {"Si1": 2.044}, "iao_charge": -0.27}, {"atom": "Si1", "bonds_angstrom": {"O154": 1.623, "Cl209": 2.044, "Si9": 2.314, "Si10": 2.328}, "bond_angles_degrees": [87.3, 102.5, 106.5, 114.7, 121.2, 124.0], "iao_charge": 0.83, "iao_charge_in_the_clean_stack": 0.69}], "new_bonds_angstrom": {"Si1–Cl209": 2.04}, "largest_move_of_a_host_atom_angstrom": {"within 5 Å": 0.37, "beyond": 0.15}, "included_correction_for_periodic_images_eV": 0.0, "near_atoms_angstrom": {"Si1": [-0.21, -0.81, 0.59], "Cl209": [0.21, 0.81, -0.59], "O154": [-0.87, -1.85, -0.45], "Si9": [-1.43, 0.63, 1.93], "Si10": [1.49, -1.96, 1.69], "O187": [2.85, 0.9, -0.81], "O156": [-2.08, 2.54, -0.72], "Si129": [-1.74, -2.28, -1.76], "Si6": [-2.87, 1.85, 0.53], "O178": [1.43, 0.59, -3.14], "O189": [-2.4, -0.96, -2.45], "O207": [-0.25, 2.62, -2.7], "Si2": [3.15, 2.12, 0.26], "Si133": [2.88, 0.68, -2.42], "Si12": [1.48, 3.4, 1.47], "Si142": [0.21, 1.46, -3.72], "Si139": [-1.32, 3.45, -1.8], "Si22": [-2.72, -0.68, 3.28], "Si19": [0.1, -3.32, 3.05]}}], "run_times": ["r²SCAN relaxation in our DFT code, 11 runs (207 to 208 atoms): 37 to 151 s each on 16 vCPUs (AMD EPYC).", "search of the defect's forms with the learned potential PET-MAD, 3 runs (207 to 208 atoms): 115 to 303 s each on 16 vCPUs (AMD EPYC).", "r²SCAN single point with a search for lower states in our DFT code, 4 runs (207 to 208 atoms): 79 to 110 s each on 16 vCPUs (AMD EPYC).", "r²SCAN rough single points on the proposed forms in our DFT code, 3 runs (207 to 208 atoms): 13 to 65 s each on 16 vCPUs (AMD EPYC, Intel Xeon 6975P-C).", "HSE06 relaxation in our DFT code, 4 runs (207 to 208 atoms): 206 to 392 s each on 16 vCPUs (AMD EPYC).", "HSE06 single point with a search for lower states in our DFT code, 2 runs (208 atoms): 30 to 34 s each on one H100.", "HSE06 relaxation in our DFT code (207 atoms): 24 s on one H200.", "HSE06 single point with a search for lower states in our DFT code, 3 runs (207 atoms): 31 to 36 s each on one H200.", "HISS single point with a search for lower states in our DFT code, 4 runs (207 to 208 atoms): 46 to 58 s each on one H200.", "TASK single point with a search for lower states in our DFT code, 4 runs (207 to 208 atoms): 87 to 117 s each on 16 vCPUs (AMD EPYC).", "r²SCAN relaxation in our DFT code, 3 runs (208 atoms): 11 to 13 s each on one H100.", "relaxations with a learned potential, and not DFT, 2 runs (208 atoms): 5 to 8 s each on one shared H100.", "r²SCAN single point with a search for lower states in our DFT code (208 atoms): 11 s on one H100.", "HSE06 relaxation in our DFT code (208 atoms): 16 s on one H100.", "HISS single point with a search for lower states in our DFT code (208 atoms): 46 s on one H100."]}